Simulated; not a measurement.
{"formula": "Hf3GeP2", "space_group": "Immm", "property": "orbital make-up of the electronic states", "method": {"name": "r²SCAN, with Löwdin's projections of the states", "program": "our DFT code", "known_error": "In our tests on 61 crystals, our DFT code and VASP agreed within 0.05 eV on a centre and 1 point on a share nine times in ten, but another choice of orbitals often changes a share by 10 to 60% of itself, and typically moves a centre by 0.1 eV, or by 0.3 for an early metal's d and 0.7 for a metal's p."}, "notes": ["Our DFT code projects the states on free atoms' orbitals, made orthogonal by Löwdin's method, and our own script averages over energy, so counts and shares are approximate.", "A shell's centre is the mean energy of the middle 80% of its filled states, over all its element's atoms, and its marks are the means around their 10% and 90% points. Its count includes its share of the bonds, so a formally empty shell has one too.", "Energies are from the Fermi level, and states are counted down to −17 eV. A shell may have gaps between its marks, so its centre is a mean and needn't be a level. Weight in a distant band can pull a mark far out, and the centre too.", "Densities of states are of both spins, and are converged to about 5%, except beside narrow peaks and in dips. Those at the Fermi level are averaged over about 0.1 eV, so beside a steep edge they take in its tail.", "The rest of the states lies in shells that aren't named, such as most elements' outer s, or in no orbital, as between the atoms. Most metals' empty p shells aren't projected on, so their neighbours' counts and shares take in part of that weight.", "These states are calculated without spin–orbit coupling, which would split Hf 5d."], "structure": {"cell": {"a": 3.74, "b": 5.284, "c": 11.215}, "sites": [["Hf", "2a", 0, 0, 0], ["Hf", "4i", 0, 0, 0.3261], ["Ge", "2d", 0.5, 0, 0.5], ["P", "4j", 0.5, 0, 0.1647]], "relaxed_in": "r²SCAN", "starting_structure": "a calculated one from the Alexandria database"}, "values": {"filled_shells": {"Hf 5d": {"electrons_per_atom": 3.1, "centre_eV": -3.79, "lower_mark_eV": null, "upper_mark_eV": -0.8}, "Ge 4s": {"electrons_per_atom": 1.3, "centre_eV": -9.51, "lower_mark_eV": -10.2, "upper_mark_eV": -6.9}, "Ge 4p": {"electrons_per_atom": 3.1, "centre_eV": -3.16, "lower_mark_eV": -5.8, "upper_mark_eV": -1.3}, "P 3p": {"electrons_per_atom": 3.8, "centre_eV": -4.52, "lower_mark_eV": -6.2, "upper_mark_eV": -2.6}}, "states_at_the_fermi_level_per_eV_per_atom": 0.34, "mean_states_per_eV_per_atom_in_ranges_from_the_fermi_level": {"−1.5 to 0 eV": 0.25, "−0.3 to 0 eV": 0.32, "0 to 0.3 eV": 0.39, "0 to 1.5 eV": 0.52}, "shares_at_the_fermi_level_percent": {"Hf 5d": 74, "P 3p": 9, "Ge 4p": 8, "Ge 4s": 1, "the rest": 7}, "states_at_the_fermi_level_per_eV_per_atom_of_its_element": {"Hf 5d": 0.51, "Ge 4s": 0.012, "Ge 4p": 0.18, "P 3p": 0.095}}, "ground_state": {"method": "r²SCAN", "program": "our DFT code", "energy_above_hull_meV_per_atom": 44, "magnetic_order": "none"}, "notes_on_the_results": {"notes": ["Part of Hf 5d lies far down, among the s bands, which pull its lower mark down to −9.1 eV, so that isn't given as a value.", "Within 1.5 eV of the Fermi level the density of states, per eV and atom and averaged over about 0.1 eV, is highest (0.66) at the upper end of that range. Within 1.5 eV of the Fermi level it is lowest (0.17) at −1.35 eV."]}, "run_times": {"this_property": ["Our DFT code, r²SCAN single point with density of states (6 atoms, 10×10×10 k-mesh, 19×19×19 k-mesh for the density of states): 35 s on 16 vCPUs (AMD EPYC)."]}}